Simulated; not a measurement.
{"material": "amorphous Si₀.₈Al₀.₂N₁.₂₇ on GaN", "family": "amorphous insulators on GaN and silicon carbide", "design": {"channel": "GaN", "host": "Si", "guest": "Al", "share": 0.2, "nitrogen": 1}, "what": "one cell of amorphous Si₀.₈Al₀.₂N₁.₂₇", "formula": "Al12N76Si48", "method": "Quenched from the melt with the learned potential PET-MAD, which also gave the vibrations, and relaxed with its cell in r²SCAN (our DFT code). The gap with vibrations is from one snapshot, so its difference from the gap at rest is noisy. A gap is at Γ. It passes over one filled level for every 20 anions, and up to as many empty ones that are spread over fewer than ten atoms. The optical permittivity is from r²SCAN in VASP.", "check_against_measurements": {"summary": "Barriers for holes were compared with 18 photoemission values from three groups, mostly of simple oxides on GaN. A change of insulator within one group's values was 0.63 eV off, against 1.03 eV for predicting no change, but among the metal oxides alone it was hardly better than predicting no change. Barriers for electrons failed the same check (1.6 eV off, no better than no change), and oxynitrides, the interface's own dipole and the other properties are unchecked.", "properties": {"barrier for holes": {"bar": "missed, with an error in a change of 0.63 eV, where 0.5 was allowed and predicting no change gives 1.03", "least_change_taken_as_resolved": "0.65 eV"}}, "failed": {"barrier for electrons": "an error in a change of 1.63 eV, against a bar of 0.50 and 1.60 for predicting no change"}}, "known_limit": "Against 12 measured cases on GaN and SiC, ten of this method's conduction edges were within about 0.8 eV, as often high as low. MgO's was about 3 eV too low, and that of an oxide of Al and Ti 1.5 eV too high. So a change in the barrier for electrons between insulators was no better than predicting none.", "caveats": ["By our own rule, a cell is partly crystallised if its cations' strongest Bragg peak is over half a perfect crystal's. Glassy ones have 0.15 to 0.4 of it, and some lie between.", "The hybrid's gaps of these glasses can miss those of real films by about 2 eV either way. Silica's is 9.9 eV against a measured 8.9 (Afanas'ev and Stesmans, 2000), and MgO's barriers on GaN are 2.3 eV for holes and 0.1 for electrons, against a measured 1.2 and 2.8 (Supardan and colleagues, 2019)."], "quench_ps": 13.8, "partly_crystallised": false, "density_g_cm3": 2.746, "optical_permittivity_zz": 3.806, "gap_ev": {"r2scan": 2.74, "hse06": 3.62, "dielectric_dependent_pbe0": 4.478, "dielectric_dependent_pbe0_with_vibrations": 4.554}, "cations": {"Al": {"anions_around": 4.0, "median_bond_angstrom": 1.923}, "Si": {"anions_around": 3.979, "median_bond_angstrom": 1.734}}, "largest_force_left_ev_angstrom": 0.058, "structure_from_learned_potential": {"lattice_angstrom": [[11.858, 0.0, 0.0], [0.0, 11.858, 0.0], [0.0, 0.0, 11.858]], "sites_fractional": [["N", 0.5077, 0.7983, 0.8874], ["N", 0.1597, 0.9921, 0.8392], ["N", 0.4037, 0.4936, 0.5696], ["Si", 0.7203, 0.2348, 0.6007], ["N", 0.1911, 0.4079, 0.4732], ["Si", 0.3901, 0.6321, 0.5912], ["Al", 0.9394, 0.25, 0.9973], ["N", 0.6458, 0.4788, 0.4526], ["N", 0.8211, 0.4561, 0.8271], ["N", 0.931, 0.7552, 0.1155], ["N", 0.6274, 0.2482, 0.1884], ["Si", 0.9706, 0.8499, 0.2285], ["Si", 0.7923, 0.5896, 0.8612], ["N", 0.06, 0.6289, 0.5678], ["Si", 0.8353, 0.0257, 0.269], ["Si", 0.2265, 0.9366, 0.7179], ["N", 0.6293, 0.8678, 0.4231], ["Al", 0.1878, 0.3239, 0.3204], ["N", 0.3665, 0.6332, 0.2005], ["Si", 0.7727, 0.4105, 0.4625], ["Al", 0.4012, 0.0032, 0.6024], ["N", 0.3609, 0.2765, 0.5926], ["Si", 0.8784, 0.7937, 0.986], ["N", 0.6915, 0.3983, 0.0346], ["N", 0.5, 0.7015, 0.5576], ["Al", 0.4967, 0.5532, 0.1575], ["N", 0.1167, 0.2096, 0.1875], ["N", 0.2612, 0.8352, 0.3059], ["Si", 0.3558, 0.7792, 0.2168], ["N", 0.5829, 0.8935, 0.6629], ["N", 0.4836, 0.8326, 0.2452], ["N", 0.1124, 0.5331, 0.8498], ["Al", 0.7537, 0.339, 0.1831], ["N", 0.0179, 0.3633, 0.7177], ["Si", 0.4236, 0.7272, 0.9766], ["N", 0.2377, 1.0, 0.5834], ["N", 0.4212, 0.9179, 0.4688], ["Si", 0.1649, 0.1144, 0.5248], ["Si", 0.1122, 0.3812, 0.8291], ["Si", 0.1649, 0.7446, 0.3639], ["Si", 0.884, 0.4128, 0.6909], ["Si", 0.5724, 0.3158, 0.0737], ["Si", 0.3433, 0.3362, 0.1557], ["N", 0.2249, 0.4282, 0.1945], ["N", 0.7044, 0.0511, 0.2984], ["Al", 0.0995, 0.4605, 0.0901], ["Si", 0.9743, 0.998, 0.0497], ["N", 0.9803, 0.5155, 0.1722], ["N", 0.8443, 0.4859, 0.5732], ["N", 0.2233, 0.0661, 0.3871], ["N", 0.8146, 0.2309, 0.9011], ["N", 0.874, 0.8962, 0.3275], ["N", 0.5838, 0.0092, 0.8372], ["Si", 0.5491, 0.0705, 0.9641], ["N", 0.8449, 0.9972, 0.1173], ["Si", 0.9243, 0.2152, 0.4243], ["N", 0.0429, 0.7414, 0.2894], ["Al", 0.3334, 0.9715, 0.0589], ["N", 0.9897, 0.532, 0.3982], ["Si", 0.6977, 0.5719, 0.3529], ["Si", 0.078, 0.8721, 0.8517], ["Si", 0.2693, 0.9159, 0.443], ["N", 0.3089, 0.2686, 0.0324], ["N", 0.6673, 0.6341, 0.8627], ["Si", 0.7508, 0.8166, 0.3492], ["N", 0.1189, 0.7529, 0.9277], ["N", 0.3317, 0.2597, 0.2809], ["Si", 0.3966, 0.2022, 0.9372], ["N", 0.0628, 0.3586, 0.9775], ["N", 0.7839, 0.681, 0.4025], ["N", 0.1534, 0.6243, 0.1122], ["Si", 0.1152, 0.5336, 0.461], ["Si", 0.5471, 0.8292, 0.5378], ["N", 0.5962, 0.3101, 0.625], ["N", 0.7944, 0.4475, 0.311], ["Si", 0.0849, 0.1155, 0.8498], ["Si", 0.0172, 0.6549, 0.175], ["N", 0.0152, 0.1652, 0.5228], ["Si", 0.6299, 0.7409, 0.9435], ["N", 0.2878, 0.0424, 0.1782], ["Si", 0.5876, 0.7424, 0.1959], ["N", 0.6051, 0.6114, 0.2539], ["Si", 0.7597, 0.3601, 0.9186], ["N", 0.4671, 0.4072, 0.1218], ["Si", 0.7183, 0.9255, 0.101], ["Si", 0.3491, 0.1169, 0.2831], ["Si", 0.152, 0.7295, 0.6136], ["N", 0.7892, 0.2642, 0.4686], ["N", 0.0523, 0.9537, 0.1653], ["N", 0.3226, 0.8092, 0.0628], ["N", 0.7375, 0.1083, 0.6801], ["Si", 0.225, 0.7033, 0.0109], ["N", 0.5388, 0.2205, 0.9711], ["N", 0.9593, 0.9048, 0.9328], ["N", 0.9755, 0.1317, 0.7566], ["N", 0.1719, 0.2328, 0.848], ["N", 0.403, 0.0569, 0.9608], ["N", 0.3665, 0.9168, 0.7326], ["Al", 0.5428, 0.4349, 0.5502], ["Si", 0.2453, 0.5676, 0.2303], ["N", 0.9311, 0.1238, 0.3116], ["Si", 0.5157, 0.9338, 0.3512], ["Si", 0.0316, 0.2268, 0.6566], ["N", 0.5418, 0.689, 0.0604], ["Al", 0.1469, 0.0568, 0.2333], ["Si", 0.9811, 0.2294, 0.2258], ["N", 0.3975, 0.2276, 0.7938], ["Si", 0.6076, 0.1086, 0.2188], ["N", 0.1183, 0.8309, 0.7154], ["Si", 0.9407, 0.4546, 0.2963], ["N", 0.0321, 0.12, 0.9877], ["N", 0.8264, 0.286, 0.6801], ["N", 0.7369, 0.83, 0.9854], ["N", 0.8865, 0.2805, 0.1355], ["N", 0.2037, 0.6053, 0.3626], ["N", 0.2715, 0.6567, 0.6653], ["N", 0.4863, 0.0689, 0.2993], ["N", 0.9957, 0.3228, 0.3377], ["N", 0.7039, 0.8214, 0.2062], ["Si", 0.0421, 0.6435, 0.8828], ["Al", 0.9095, 0.6137, 0.4954], ["Al", 0.2605, 0.5613, 0.7924], ["N", 0.1817, 0.8068, 0.4925], ["Si", 0.6181, 0.0331, 0.6983], ["Si", 0.2927, 0.3999, 0.5773], ["N", 0.3238, 0.6355, 0.9274], ["Si", 0.4973, 0.8968, 0.7863], ["N", 0.5142, 0.1017, 0.6257], ["N", 0.1726, 0.1998, 0.6421], ["N", 0.9043, 0.6728, 0.8952], ["N", 0.2451, 0.4094, 0.7346], ["N", 0.6096, 0.0214, 0.0862], ["Al", 0.1589, 0.2316, 0.0289], ["Si", 0.838, 0.1741, 0.768], ["Si", 0.2722, 0.2597, 0.7308], ["Si", 0.4753, 0.2327, 0.6639]]}, "structure_after_r2scan": {"lattice_angstrom": [[11.964, 0.036, 0.103], [0.036, 11.982, -0.107], [0.103, -0.107, 11.545]], "sites_fractional": [["N", 0.5103, 0.7979, 0.885], ["N", 0.1618, 0.992, 0.8478], ["N", 0.4024, 0.4915, 0.5688], ["Si", 0.7193, 0.2361, 0.6011], ["N", 0.1892, 0.4113, 0.4741], ["Si", 0.3854, 0.6295, 0.5852], ["Al", 0.9402, 0.253, 0.9958], ["N", 0.6462, 0.4822, 0.4585], ["N", 0.825, 0.4552, 0.832], ["N", 0.9328, 0.7555, 0.116], ["N", 0.6288, 0.249, 0.1947], ["Si", 0.9702, 0.8513, 0.2318], ["Si", 0.7955, 0.5902, 0.855], ["N", 0.056, 0.6341, 0.5723], ["Si", 0.8296, 0.0262, 0.274], ["Si", 0.2293, 0.9368, 0.7211], ["N", 0.6259, 0.8644, 0.4201], ["Al", 0.1823, 0.3244, 0.3201], ["N", 0.3687, 0.633, 0.2], ["Si", 0.7717, 0.4133, 0.4647], ["Al", 0.4017, 0.0038, 0.6023], ["N", 0.3615, 0.2759, 0.5877], ["Si", 0.8784, 0.7929, 0.9848], ["N", 0.6894, 0.3982, 0.0402], ["N", 0.4912, 0.7016, 0.5496], ["Al", 0.4986, 0.552, 0.1579], ["N", 0.1159, 0.2098, 0.1911], ["N", 0.2624, 0.8343, 0.3042], ["Si", 0.359, 0.7783, 0.214], ["N", 0.5812, 0.8929, 0.6581], ["N", 0.4854, 0.8335, 0.2388], ["N", 0.114, 0.5307, 0.8569], ["Al", 0.753, 0.34, 0.1866], ["N", 0.0177, 0.3611, 0.7184], ["Si", 0.4267, 0.7235, 0.9727], ["N", 0.239, 0.0012, 0.5859], ["N", 0.421, 0.9169, 0.466], ["Si", 0.1652, 0.1121, 0.5234], ["Si", 0.1126, 0.3804, 0.8297], ["Si", 0.1659, 0.7464, 0.3646], ["Si", 0.8853, 0.4096, 0.6927], ["Si", 0.5727, 0.315, 0.0785], ["Si", 0.3428, 0.3367, 0.1578], ["N", 0.2249, 0.4296, 0.1938], ["N", 0.6975, 0.0484, 0.3048], ["Al", 0.1024, 0.4654, 0.0868], ["Si", 0.9704, 0.9991, 0.0515], ["N", 0.9812, 0.5193, 0.1696], ["N", 0.8447, 0.4851, 0.5765], ["N", 0.2238, 0.0628, 0.3859], ["N", 0.8141, 0.2318, 0.9034], ["N", 0.8695, 0.8978, 0.3314], ["N", 0.5884, 0.0074, 0.8355], ["Si", 0.5521, 0.0709, 0.965], ["N", 0.8411, 0.9958, 0.119], ["Si", 0.9225, 0.2191, 0.4262], ["N", 0.0437, 0.7457, 0.2926], ["Al", 0.3336, 0.9689, 0.0517], ["N", 0.9911, 0.5337, 0.3985], ["Si", 0.697, 0.5741, 0.3564], ["Si", 0.0811, 0.872, 0.8572], ["Si", 0.2707, 0.9148, 0.4421], ["N", 0.3094, 0.2676, 0.0322], ["N", 0.6715, 0.6352, 0.8509], ["Si", 0.7502, 0.8148, 0.3506], ["N", 0.1204, 0.7509, 0.9289], ["N", 0.3272, 0.259, 0.2829], ["Si", 0.3994, 0.1994, 0.938], ["N", 0.0652, 0.3572, 0.9797], ["N", 0.7839, 0.6814, 0.4056], ["N", 0.1574, 0.6255, 0.1147], ["Si", 0.1143, 0.5367, 0.4634], ["Si", 0.539, 0.8278, 0.5327], ["N", 0.5944, 0.3085, 0.6259], ["N", 0.7947, 0.4508, 0.3124], ["Si", 0.0841, 0.1137, 0.8513], ["Si", 0.0184, 0.6567, 0.1769], ["N", 0.0175, 0.1672, 0.5194], ["Si", 0.6322, 0.7399, 0.9375], ["N", 0.2862, 0.0429, 0.1728], ["Si", 0.5899, 0.7405, 0.1949], ["N", 0.6059, 0.6118, 0.2551], ["Si", 0.7594, 0.3603, 0.9211], ["N", 0.4664, 0.4062, 0.1259], ["Si", 0.7172, 0.9245, 0.1004], ["Si", 0.346, 0.1172, 0.281], ["Si", 0.1512, 0.7309, 0.6155], ["N", 0.7868, 0.2683, 0.4672], ["N", 0.0488, 0.9558, 0.1678], ["N", 0.325, 0.8071, 0.0591], ["N", 0.7366, 0.1093, 0.6765], ["Si", 0.2277, 0.7019, 0.0094], ["N", 0.5392, 0.2188, 0.974], ["N", 0.959, 0.9036, 0.9328], ["N", 0.9766, 0.1313, 0.7558], ["N", 0.1707, 0.2286, 0.849], ["N", 0.4085, 0.0558, 0.9586], ["N", 0.3681, 0.9175, 0.7339], ["Al", 0.5405, 0.4307, 0.5503], ["Si", 0.2477, 0.5685, 0.2303], ["N", 0.9223, 0.1277, 0.3104], ["Si", 0.5186, 0.9365, 0.3459], ["Si", 0.0343, 0.2265, 0.6566], ["N", 0.5443, 0.6843, 0.0558], ["Al", 0.1466, 0.0572, 0.2306], ["Si", 0.9792, 0.2307, 0.2259], ["N", 0.3974, 0.2257, 0.7924], ["Si", 0.6067, 0.1111, 0.2227], ["N", 0.122, 0.8342, 0.7181], ["Si", 0.9404, 0.4561, 0.2951], ["N", 0.0267, 0.1207, 0.9908], ["N", 0.8264, 0.2851, 0.6809], ["N", 0.7379, 0.8286, 0.9808], ["N", 0.8871, 0.2865, 0.137], ["N", 0.2043, 0.6084, 0.3659], ["N", 0.2666, 0.6523, 0.6627], ["N", 0.4823, 0.0703, 0.2981], ["N", 0.993, 0.3252, 0.3406], ["N", 0.7056, 0.8179, 0.2037], ["Si", 0.0429, 0.6426, 0.884], ["Al", 0.9083, 0.6139, 0.5002], ["Al", 0.2598, 0.5578, 0.7919], ["N", 0.1836, 0.809, 0.4956], ["Si", 0.6189, 0.0316, 0.6925], ["Si", 0.2924, 0.3982, 0.5754], ["N", 0.327, 0.633, 0.9234], ["Si", 0.499, 0.8987, 0.7865], ["N", 0.5152, 0.1002, 0.6212], ["N", 0.1745, 0.2011, 0.6387], ["N", 0.9058, 0.6737, 0.8895], ["N", 0.2441, 0.4056, 0.7369], ["N", 0.6125, 0.0232, 0.0876], ["Al", 0.1605, 0.2323, 0.0283], ["Si", 0.8385, 0.1728, 0.7667], ["Si", 0.2727, 0.2573, 0.7312], ["Si", 0.4746, 0.2306, 0.6595]]}, "run_times": ["r²SCAN and HSE06 on the channel's crystal in our DFT code (4 atoms): 11 s on 16 vCPUs (Intel Xeon).", "melt, quench and vibrations of the glass with PET-MAD, 6 runs (136 atoms): 3,605 to 3,691 s each on 4 vCPUs (AMD EPYC).", "r²SCAN relaxation of the glass in our DFT code, 5 runs (136 atoms): 85 to 642 s each on 16 vCPUs (AMD EPYC, Intel Xeon).", "levels of the glass in our DFT code, once with HSE06 and twice with dielectric-dependent PBE0, 5 runs (136 atoms): 170 to 253 s each on 16 vCPUs (AMD EPYC).", "r²SCAN relaxation of the glass in our DFT code, with no result: 170 s on 16 vCPUs (AMD EPYC).", "melt and quench of the insulator on the channel with PET-MAD, 10 runs (319 atoms): 1,586 to 2,080 s each on 16 vCPUs (AMD EPYC).", "r²SCAN relaxation of the stack in our DFT code, 10 runs (409 atoms): 298 to 858 s each on 16 vCPUs (Intel Xeon)."]}